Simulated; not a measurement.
{"subject": "Diffusion of one Re adatom on Ir(111)", "series": ["Adatoms on Ir(111), in which the adatom changes", "Re adatoms on metals' close-packed faces, in which the substrate's metal changes"], "substrate": "The cell has Ir₆₄ and one adatom, in 10.84 × 10.84 Å at 60°, and is 22.1 Å high. It was cut from the fcc crystal (a = 3.834 Å in r²SCAN+rVV10), with close-packed rows along x, and its lowest 32 atoms are held. The clean slab was relaxed in each semilocal method, also from one random shake, which found nothing lower by over 0.02 eV. No other reconstruction was tried, whatever the real face does.", "method": {"r²SCAN+rVV10": "Plane-wave PAW in the DFT code, with a cutoff of 570 eV (the middle of a smooth one), 3 × 3 k-points centred on Γ, Gaussian smearing of 0.15 eV extrapolated to zero, and a dipole correction. Spin is collinear, with a free moment. Each site and saddle is converged to 0.03 eV/Å on DFT's own forces, and each saddle's DFT curvature along its path is negative or nearly zero, unless a doubt says otherwise. Forces had an SCF tolerance of 1e-6 eV an atom, which is looser than the default. Each energy had the default, and the program's search for lower electronic states.", "PBEsol": "Converged in the same way at its own lattice constant (-0.1%), with a cutoff of 420 eV. Its points began at r²SCAN+rVV10's, and it had no search of its own for other sites or paths.", "RPBE": "Converged in the same way at its own lattice constant (+1.4%), with a cutoff of 420 eV. Its points began at r²SCAN+rVV10's, and it had no search of its own for other sites or paths.", "search": "The learned potential PET-MAD-S v1.6.0 and then PET-OMAD-S v1.0.0, corrected to this case's 14 r²SCAN+rVV10 points, proposed the structures. From 6 unlike places it found 2 sites and traced 2 paths between sites, and 4 exchanges with one surface atom, of which DFT followed the lowest if it came within about 0.6 eV of the hops. Every energy here is DFT's, but which sites a saddle joins, and the stability of each point in other directions, rest on that corrected potential. An exchange that DFT didn't follow can still end far below the adatom's lowest site.", "left_out": "The energies have no zero-point or thermal part, and no spin–orbit coupling. The cell is neutral, and the surface has no defects but those named."}, "known_errors": ["Against 87 measured barriers on flat faces, mostly of metals, r²SCAN+rVV10's median error is 26% (0.08 eV), more often too high than too low, which misses our mark of 20%. Between cases that share an adatom or a substrate and differ by over 0.1 eV, it has the right order in 169 of 186 pairs, with a mean error of 47% of the mean difference. The measurements have errors too, and those of different laboratories sometimes differ severalfold. On the 67 that all three have, the median errors are 25% in r²SCAN+rVV10, 26% in PBEsol and 19% in RPBE.", "Against 26 measured adsorption energies of metal atoms, nearly all on metals, r²SCAN+rVV10's median error is 26% (0.53 eV; always guessing the measured median gives 15%), and it binds too strongly in 21. That misses our mark of 10%.", "A harder search from other starts, begun on another potential, was made for 24 random cases of this sort. It changed none of 31 barriers by over 0.03 eV, and 2 more had a value in only one of the searches. Rearranged structures are only met by chance, and it met one over 0.1 eV below the usual search's lowest in 1 of those cases. In one its lowest site was 1.6 eV (20%) higher.", "In 15 random cases on flat metals, two more layers with a finer k-mesh and more vacuum changed barriers by a mean of 0.01 eV (2% of their mean size) and at most 0.03 eV, and adsorption energies by a mean of 0.04 eV (1% or less of their mean size) and at most 0.14 eV. In 1 case the larger cell gave no barrier. In one more the two cells' lowest sites were unlike structures, 2.8 eV apart.", "In 11 random cases on flat metals, a wider cell changed barriers by a mean of 0.01 eV (3% of their mean size) and at most 0.07 eV, and adsorption energies by a mean of 0.04 eV (1% of their mean size) and at most 0.11 eV. In one more the two cells' lowest sites were unlike structures, 1.1 eV apart."], "meanings": "An adsorption energy is from the clean slab and the free atom, and is negative where the atom binds. A barrier for hopping is the highest saddle on the lowest route that was found from the adatom's lowest site to a copy of it, less that site's energy. A structure counts as rearranged, and not as a site, if an atom of the slab has left its place, or if the adatom lies over 2 Å below where it would touch the slab from above (by covalent radii).", "energies_eV": {"barrier for hopping, in the easiest direction": {"r²SCAN+rVV10": 0.641, "PBEsol": 0.736, "RPBE": 0.707}, "adsorption energy": {"r²SCAN+rVV10": -5.549, "PBEsol": -6.315, "RPBE": -4.886}}, "agreement_between_methods": ["The barrier for hopping spans 0.095 eV among these 3 methods, or 14% of their mean size.", "The adsorption energy spans 1.429 eV among these 3 methods, or 26% of their mean size.", "They agree on the sign of each energy that more than one of them gives."], "rates_per_second": {"about": "At 25, 100, 250 and 400 °C, for crossing one copy of that saddle from the site that its barrier counts from, by transition-state theory with no tunnelling or recrossing. Every method takes r²SCAN+rVV10's prefactors, which treat the adatom alone, on a held slab, as a quantum harmonic oscillator. The prefactors haven't been checked against measurements, and an error of 0.1 eV in a barrier changes a rate 49-fold at 25 °C and 5.6-fold at 400 °C.", "hopping, in the easiest direction": {"prefactor": "5.3e12, 5.2e12, 5.2e12, 5.2e12 (from vibrations of 3.8, 3.8 and 6.0 THz at the site, and 3.7 and 4.5 THz across the saddle)", "r²SCAN+rVV10": "7.7e1, 1.2e4, 3.5e6, 8.2e7", "PBEsol": "1.9e0, 6.0e2, 4.2e5, 1.6e7", "RPBE": "5.9e0, 1.5e3, 8.0e5, 2.6e7", "fastest_over_slowest": "40, 19, 8.2, 5.1"}}, "routes_in_r²SCAN+rVV10": {"barrier for hopping, in the easiest direction": "Routes of this height span the whole plane. On the corrected potential one of them has 2 moves, of 1.6 and 1.6 Å, and advances by (-1.4, 2.3) Å."}, "sites_and_saddles_in_r²SCAN+rVV10": {"lowest site": {"place": "an hcp hollow (above an atom of the second layer)", "nearest_neighbours_A": "3 Ir at 2.33", "height_over_the_clean_slab's_outermost_atom_A": 1.69, "most_displaced_atom_of_the_slab": "Ir, by 0.20 Å", "adatom's_Bader_charge_e": 0.48, "adatom's_Hirshfeld_moment_muB": 0.0, "change_in_the_work_function_eV": -0.81, "atoms_around_the_adatom_A": "Re 0.00 0.00 0.00; Ir -1.49 0.86 -1.57; Ir 1.49 0.86 -1.57; Ir 0.00 -1.72 -1.57; Ir 2.75 -1.59 -1.69; Ir 0.00 3.17 -1.69; Ir -2.75 -1.59 -1.69; Ir 0.00 0.00 -3.83"}, "saddle of the hop": {"energy_over_the_lowest_site_eV": 0.641, "place": "a bridge", "nearest_neighbours_A": "2 Ir at 2.31", "height_over_the_clean_slab's_outermost_atom_A": 1.82, "most_displaced_atom_of_the_slab": "Ir, by 0.18 Å", "adatom's_Bader_charge_e": 0.45, "adatom's_Hirshfeld_moment_muB": 1.72, "cell's_moment_muB": 1.94, "change_in_the_work_function_eV": -0.72, "adatom's_rough_share_of_the_motion_along_the_path": 0.9, "atoms_around_the_adatom_A": "Re 0.00 0.00 0.00; Ir -0.80 -1.28 -1.75; Ir 0.71 1.34 -1.75; Ir 1.96 -1.13 -1.71; Ir -2.11 1.22 -1.74; Ir 0.62 -3.53 -1.82; Ir 3.37 1.23 -1.82; Ir -0.75 0.43 -3.98; Ir -3.49 -1.14 -1.82; Ir -0.76 3.59 -1.82"}, "other site 1": {"energy_over_the_lowest_site_eV": 0.126, "place": "an fcc hollow (above no atom of the second layer)", "nearest_neighbours_A": "3 Ir at 2.32", "height_over_the_clean_slab's_outermost_atom_A": 1.72, "most_displaced_atom_of_the_slab": "Ir, by 0.23 Å", "adatom's_Bader_charge_e": 0.47, "adatom's_Hirshfeld_moment_muB": 0.0, "change_in_the_work_function_eV": -0.79, "atoms_around_the_adatom_A": "Re 0.00 0.00 0.00; Ir 1.49 -0.86 -1.55; Ir -1.49 -0.86 -1.55; Ir 0.00 1.72 -1.56; Ir 2.76 1.59 -1.71; Ir -2.76 1.59 -1.71; Ir 0.00 -3.18 -1.71; Ir -1.34 0.77 -3.87; Ir 1.34 0.77 -3.87; Ir 0.00 -1.55 -3.87"}}, "clean_surface": {"work_function_eV": {"r²SCAN+rVV10": 5.57, "PBEsol": 5.57, "RPBE": 5.31}, "top_layer's_d_band_centre_from_the_Fermi_level_eV": {"r²SCAN+rVV10": {"Ir": -2.32}}}, "free_atom": {"moment_muB": {"r²SCAN+rVV10": 5.0, "PBEsol": 5.0, "RPBE": 5.0}}, "run_times": ["r²SCAN+rVV10 relaxation of a bulk metal in the DFT code (1 atoms): 12 s on 8 vCPUs (AMD EPYC).", "r²SCAN+rVV10 relaxation of a clean slab (64 atoms): 551 s on 16 vCPUs (AMD EPYC).", "search for sites and paths on the learned potential PET-MAD-S v1.6.0 (65 atoms): 256 s on 8 vCPUs (AMD EPYC).", "r²SCAN+rVV10 single points that steer the search in the DFT code, 2 runs (65 atoms): 23 to 29 s each on one H100.", "search for sites and paths on the learned potential PET-OMAD-S v1.0.0, corrected to the DFT points so far, 2 runs (65 atoms): 92 to 136 s each on 8 vCPUs (AMD EPYC).", "r²SCAN+rVV10 points that settle a minimum, and its search for lower states, in the DFT code, 2 runs (65 atoms): 45 to 68 s each on one H100.", "r²SCAN+rVV10 points that settle a saddle, and its search for lower states, in the DFT code (65 atoms): 73 s on one H100.", "r²SCAN+rVV10 single point of a clean slab, with the search for lower states, in the DFT code (64 atoms): 474 s on 16 vCPUs (AMD EPYC).", "r²SCAN+rVV10 states of a free atom in the DFT code (1 atoms): 43 s on 8 vCPUs (AMD EPYC).", "r²SCAN+rVV10 single points for the adatom's vibrations in the DFT code, 2 runs (65 atoms): 33 to 49 s each on one H100.", "PBEsol relaxation of a bulk metal in the DFT code (1 atoms): 8 s on 8 vCPUs (AMD EPYC).", "PBEsol relaxation of a clean slab, 2 runs (64 atoms): 17 to 185 s each on 16 vCPUs (AMD EPYC).", "PBEsol single point of a clean slab, with the search for lower states, in the DFT code (64 atoms): 175 s on 16 vCPUs (AMD EPYC).", "PBEsol states of a free atom in the DFT code (1 atoms): 11 s on 8 vCPUs (AMD EPYC).", "PBEsol points that settle a minimum, and its search for lower states, in the DFT code, 2 runs (65 atoms): 25 to 49 s each on one H100.", "PBEsol points that settle a saddle, and its search for lower states, in the DFT code (65 atoms): 46 s on one H100.", "RPBE relaxation of a bulk metal in the DFT code (1 atoms): 9 s on 8 vCPUs (AMD EPYC).", "RPBE relaxation of a clean slab, 2 runs (64 atoms): 16 to 190 s each on 16 vCPUs (AMD EPYC).", "RPBE single point of a clean slab, with the search for lower states, in the DFT code (64 atoms): 210 s on 16 vCPUs (AMD EPYC).", "RPBE states of a free atom in the DFT code (1 atoms): 10 s on 8 vCPUs (AMD EPYC).", "RPBE points that settle a minimum, and its search for lower states, in the DFT code, 2 runs (65 atoms): 28 to 32 s each on one H100.", "RPBE points that settle a saddle, and its search for lower states, in the DFT code (65 atoms): 325 s on one H100."]}